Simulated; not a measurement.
{"material": "amorphous SiO₂/largely crystalline HfO₂ with an oxide layer of 50% Al and 50% Ca", "family": "dipole layers between amorphous silica and largely crystalline hafnia", "design": {"dopant": "Ca", "codopant": "Al", "share": 50}, "added_cations_1e14_per_cm2": {"Al": 3.63, "Ca": 3.63}, "method": "Learned potentials made this structure. NEP89 quenched the two films, and PET-MAD relaxed them, and then, with every mass set to 25 u, melted the middle of the stack at 5000 K, held it at 3200 K for 4.5 ps, cooled it to 1400 K in 9 ps and then to 100 K, and relaxed it. r²SCAN at 500 eV (PAW, Γ point, dipole correction) then relaxed it for up to 12 steps, towards 0.12 eV/Å. Atoms tagged 0 stayed where the potentials put them, and those tagged 2 moved as one body. The undoped stacks' and crystalline oxides' values were calculated beforehand in the DFT code, with the same PAW files. A threshold shift is the vacuum step of a blank, which is the same stack with a layer of HfO₂, less this stack's.", "check_against_measurements": "This method missed its check: for six elements, differences between mean shifts were 0.32 V off, where 0.25 was allowed and predicting no change gives 0.44. That supports a large change's direction, and not its size. The other quantities are unchecked. Measured with Al alone, in other stacks: +40 mV for each 10¹⁴/cm² (Suarez-Segovia et al., IEEE Electron Device Letters), and +0.12 V for 0.56 nm of its oxide (Zheng et al., IEEE Transactions on Electron Devices, 2022). No measured shift was compared for Ca.", "limits": "There is no silicon channel, gate metal or fixed charge, and the layer was put at the interface by hand. The potentials have no explicit long-range electrostatics. PET-MAD's energies favour large dipoles more than r²SCAN's do, so it probably exaggerates differences between layers. The slab's free faces can set its gap. The melt's height is fixed by an assumed volume for each oxide, which the added thickness mostly repeats.", "note": "This is one small glass. Its step scatters from glass to glass by 0.6 to 1.2 V, depending on the layer, so only the mean of many is a prediction. A state's shares are as the DFT code divides it among the atoms, and another division would give other shares.", "zero_of_the_shifts": "The blank only adds HfO₂ to HfO₂, which should shift nothing, yet its vacuum step lies 0.26 ± 0.05 V from that of the stack with no layer, for an unknown cause. So the zero of these shifts is unsure by about that much, and those from the blank were mostly more negative than the measured ones.", "threshold_shift_of_all_cells_V": {"mean": -0.407, "standard_error": 0.08, "cells": 128, "mean_from_the_stack_with_no_layer": -0.143}, "r2SCAN": {"vacuum_step_hafnia_less_silica_eV": -1.436, "slab_gap_eV": 4.236, "highest_filled_state_shares": {"O": 0.95, "Si": 0.04, "Hf": 0.0, "Al": 0.0, "Ca": 0.02}, "lowest_empty_state_shares": {"O": 0.4, "Si": 0.0, "Hf": 0.6, "Al": 0.0, "Ca": 0.0}, "threshold_shift_V": 0.485, "largest_force_left_eV_per_angstrom": 0.068, "dopants": {"Al": {"effective_coordination_number": 4.47, "oxygen_bond_angstrom": 1.848, "share_of_its_oxygens_on_Si": 0.22, "share_of_its_oxygens_on_Hf": 0.83}, "Ca": {"effective_coordination_number": 5.68, "oxygen_bond_angstrom": 2.426, "share_of_its_oxygens_on_Si": 0.44, "share_of_its_oxygens_on_Hf": 0.72}}, "Si_O_Si_bridges": 42, "oxygens_on_one_Si": 12, "O_O_bonds": 0}, "structure_from_the_learned_potentials": {"cell_angstrom": [10.5, 10.5, 29.0], "elements": "O O O O Si O O Si O O O Si O O Si O O Si O O O O O O O O O O Si O Si O Si O O Si O Si O O O O Si O Si O O Si O O Si Si Si O O Si O O O O O Si Si O Si Si O Si Si Si O O O O O O O O O O Hf Hf Hf Hf Hf O Hf O O Hf Hf O O O O O O O O Hf O O O Hf Hf O Hf O O Hf Hf O Hf O O Hf O O O O O O Hf O O Hf Hf Hf O O Hf Hf Hf O Hf O O O O O O O O O O Al Ca Al Al Ca O O Ca O O O Al O Ca O O O", "tags": "010000101011000010001100101101100111011101101010101010001111111000110110212121212221211122121222221122121221111222212111122112112111222211111221111111111111111111", "positions_angstrom": [[1.927, 1.31, 7.87], [6.475, 8.45, 14.305], [3.949, 4.829, 6.098], [0.362, 1.265, 5.749], [1.901, 1.433, 6.237], [4.692, 8.739, 5.614], [10.328, 5.614, 14.821], [2.369, 4.428, 6.228], [1.87, 1.221, 12.473], [0.579, 6.617, 7.672], [1.945, 7.047, 11.191], [6.135, 6.845, 10.419], [9.398, 4.539, 7.449], [5.057, 4.369, 8.299], [8.849, 8.543, 6.294], [2.846, 0.21, 5.722], [9.759, 0.491, 12.018], [0.757, 1.27, 8.986], [10.086, 7.746, 5.573], [2.122, 8.178, 6.093], [0.31, 0.33, 17.649], [10.498, 5.774, 12.218], [7.41, 8.107, 5.661], [7.438, 3.297, 8.675], [5.647, 2.593, 10.355], [5.612, 6.641, 6.908], [5.024, 7.82, 9.691], [1.19, 9.252, 12.342], [5.364, 5.053, 6.868], [3.792, 2.571, 13.877], [5.642, 1.057, 10.895], [6.166, 9.104, 7.732], [8.04, 3.655, 7.198], [4.428, 0.913, 11.917], [0.295, 5.228, 9.808], [8.746, 8.192, 9.451], [9.86, 1.13, 8.181], [0.871, 0.16, 11.664], [8.251, 8.83, 12.527], [0.667, 2.531, 9.94], [2.357, 2.89, 5.675], [7.582, 7.142, 9.774], [0.897, 5.763, 13.621], [6.804, 4.389, 6.387], [3.456, 1.151, 13.185], [1.598, 4.3, 7.684], [6.163, 7.255, 11.976], [5.981, 8.136, 6.425], [7.934, 6.316, 13.682], [1.528, 5.65, 5.474], [7.239, 7.639, 13.113], [9.491, 1.085, 6.594], [6.087, 3.856, 9.451], [8.904, 10.156, 6.142], [3.611, 9.394, 7.92], [0.962, 7.053, 6.155], [3.791, 0.032, 14.309], [8.456, 9.666, 10.045], [10.067, 7.696, 10.254], [1.049, 0.025, 10.059], [0.107, 1.572, 15.22], [0.925, 1.495, 16.586], [2.195, 8.011, 12.506], [8.875, 8.168, 7.868], [4.966, 9.235, 8.811], [0.256, 5.11, 8.187], [6.086, 5.208, 10.38], [0.456, 6.498, 10.811], [3.306, 9.262, 6.321], [8.366, 10.17, 11.584], [5.3, 0.024, 9.701], [8.444, 2.309, 6.374], [2.445, 6.645, 23.464], [4.224, 6.449, 14.881], [2.44, 1.396, 23.467], [2.638, 7.983, 19.122], [5.942, 9.085, 23.523], [7.372, 5.682, 17.676], [4.19, 1.435, 21.513], [9.113, 3.493, 13.168], [9.443, 5.274, 21.993], [4.193, 2.688, 23.097], [0.694, 7.937, 23.095], [0.576, 1.629, 19.458], [7.691, 7.938, 23.094], [2.319, 2.716, 19.58], [0.79, 6.818, 19.32], [4.449, 2.79, 18.34], [7.692, 1.438, 21.512], [0.693, 2.687, 23.096], [2.356, 9.654, 17.924], [2.443, 9.085, 23.526], [8.03, 8.526, 18.685], [0.694, 4.159, 21.707], [0.689, 1.436, 21.511], [2.443, 3.836, 23.524], [9.441, 6.642, 23.465], [7.69, 6.687, 21.51], [2.411, 5.489, 19.891], [6.165, 9.683, 18.328], [5.941, 6.644, 23.465], [9.443, 3.833, 23.518], [4.089, 5.459, 17.867], [2.445, 0.024, 21.998], [4.301, 8.453, 14.855], [5.942, 1.395, 23.467], [5.942, 5.274, 21.994], [4.213, 0.034, 18.282], [8.438, 3.79, 15.62], [5.834, 4.26, 17.697], [2.454, 4.15, 18.108], [7.692, 9.41, 21.707], [5.943, 0.024, 21.997], [9.443, 9.082, 23.518], [5.943, 3.836, 23.522], [7.895, 1.587, 19.434], [4.19, 6.685, 21.508], [5.404, 3.78, 15.824], [2.424, 0.956, 16.629], [2.286, 0.25, 19.817], [9.52, 2.828, 19.619], [4.192, 4.158, 21.708], [4.192, 7.936, 23.095], [6.133, 0.467, 19.893], [1.473, 7.272, 13.823], [7.693, 2.688, 23.096], [7.525, 6.727, 19.33], [8.816, 2.147, 14.617], [4.193, 9.408, 21.708], [5.892, 5.43, 19.872], [3.801, 4.48, 14.751], [4.148, 6.669, 19.438], [9.444, 0.023, 21.995], [0.696, 9.41, 21.708], [2.443, 5.273, 21.995], [7.692, 4.16, 21.706], [5.652, 7.94, 19.151], [7.08, 0.671, 11.609], [7.254, 3.027, 18.279], [8.93, 9.061, 16.123], [9.419, 5.946, 19.724], [9.443, 1.391, 23.468], [0.692, 6.684, 21.51], [9.509, 0.194, 19.858], [7.492, 0.731, 14.736], [8.773, 4.916, 14.254], [0.32, 7.686, 15.914], [7.379, 9.618, 15.421], [3.771, 1.512, 19.477], [0.571, 3.354, 11.859], [0.279, 8.407, 18.13], [3.674, 8.323, 12.918], [9.284, 4.287, 17.804], [2.648, 3.927, 16.155], [2.03, 4.664, 13.434], [7.866, 0.346, 17.814], [9.286, 9.582, 17.896], [0.707, 2.795, 17.557], [4.555, 1.471, 16.052], [5.794, 9.575, 16.332], [0.898, 5.565, 17.808], [2.784, 8.631, 16.257]]}, "structure_after_r2SCAN": {"cell_angstrom": [10.5, 10.5, 29.0], "elements": "O O O O Si O O Si O O O Si O O Si O O Si O O O O O O O O O O Si O Si O Si O O Si O Si O O O O Si O Si O O Si O O Si Si Si O O Si O O O O O Si Si O Si Si O Si Si Si O O O O O O O O O O Hf Hf Hf Hf Hf O Hf O O Hf Hf O O O O O O O O Hf O O O Hf Hf O Hf O O Hf Hf O Hf O O Hf O O O O O O Hf O O Hf Hf Hf O O Hf Hf Hf O Hf O O O O O O O O O O Al Ca Al Al Ca O O Ca O O O Al O Ca O O O", "tags": "010000101011000010001100101101100111011101101010101010001111111000110110212121212221211122121222221122121221111222212111122112112111222211111221111111111111111111", "positions_angstrom": [[1.927, 1.31, 7.87], [6.028, 8.616, 14.212], [3.949, 4.829, 6.098], [0.362, 1.265, 5.749], [1.901, 1.433, 6.237], [4.692, 8.739, 5.614], [9.928, 5.656, 14.767], [2.369, 4.428, 6.228], [1.64, 1.262, 12.416], [0.579, 6.617, 7.672], [1.728, 7.03, 11.246], [6.051, 6.835, 10.383], [9.398, 4.539, 7.449], [5.057, 4.369, 8.299], [8.849, 8.543, 6.294], [2.846, 0.21, 5.722], [9.569, 0.565, 11.897], [0.757, 1.27, 8.986], [10.086, 7.746, 5.573], [2.122, 8.178, 6.093], [-0.383, 0.498, 17.58], [10.13, 5.849, 12.162], [7.41, 8.107, 5.661], [7.438, 3.297, 8.675], [5.555, 2.599, 10.314], [5.612, 6.641, 6.908], [4.956, 7.785, 9.613], [0.883, 9.278, 12.322], [5.364, 5.053, 6.868], [3.443, 2.69, 13.814], [5.482, 1.095, 10.915], [6.166, 9.104, 7.732], [8.04, 3.655, 7.198], [4.249, 1.014, 11.925], [0.197, 5.235, 9.803], [8.624, 8.22, 9.432], [9.86, 1.13, 8.181], [0.678, 0.19, 11.61], [8.002, 8.956, 12.564], [0.652, 2.525, 9.946], [2.357, 2.89, 5.675], [7.497, 7.127, 9.736], [0.497, 5.819, 13.58], [6.804, 4.389, 6.387], [3.188, 1.249, 13.136], [1.598, 4.3, 7.684], [5.981, 7.329, 11.908], [5.981, 8.136, 6.425], [7.614, 6.534, 13.777], [1.528, 5.65, 5.474], [6.921, 7.813, 13.118], [9.491, 1.085, 6.594], [6.074, 3.852, 9.449], [8.904, 10.156, 6.142], [3.611, 9.394, 7.92], [0.962, 7.053, 6.155], [3.404, 0.146, 14.298], [8.242, 9.672, 10.027], [9.947, 7.754, 10.227], [0.971, 0.0, 10.028], [-0.568, 1.684, 15.126], [0.238, 1.642, 16.503], [1.882, 8.042, 12.528], [8.875, 8.168, 7.868], [4.966, 9.235, 8.811], [0.256, 5.11, 8.187], [6.055, 5.195, 10.396], [0.255, 6.515, 10.798], [3.306, 9.262, 6.321], [8.177, 10.227, 11.55], [5.218, -0.002, 9.756], [8.444, 2.309, 6.374], [1.706, 6.821, 23.394], [3.758, 6.546, 14.888], [1.702, 1.572, 23.397], [1.928, 8.15, 19.06], [5.204, 9.261, 23.452], [6.67, 5.846, 17.626], [3.451, 1.611, 21.442], [8.616, 3.622, 13.085], [8.705, 5.45, 21.922], [3.454, 2.865, 23.026], [-0.044, 8.113, 23.024], [-0.137, 1.792, 19.379], [6.953, 8.114, 23.024], [1.591, 2.889, 19.498], [0.081, 6.978, 19.247], [3.744, 2.957, 18.326], [6.954, 1.614, 21.442], [-0.045, 2.863, 23.025], [1.678, 9.806, 17.831], [1.705, 9.262, 23.456], [7.348, 8.683, 18.635], [-0.044, 4.335, 21.636], [-0.05, 1.613, 21.44], [1.705, 4.013, 23.454], [8.703, 6.818, 23.394], [6.952, 6.864, 21.439], [1.682, 5.654, 19.817], [5.482, 9.82, 18.286], [5.203, 6.82, 23.394], [8.705, 4.009, 23.447], [3.369, 5.63, 17.804], [1.707, 0.2, 21.927], [3.837, 8.553, 14.893], [5.204, 1.572, 23.397], [5.204, 5.45, 21.923], [3.535, 0.203, 18.189], [7.88, 3.948, 15.538], [5.134, 4.431, 17.718], [1.743, 4.313, 18.009], [6.954, 9.587, 21.636], [5.204, 0.2, 21.926], [8.705, 9.258, 23.448], [5.205, 4.012, 23.451], [7.182, 1.734, 19.37], [3.452, 6.862, 21.437], [4.824, 3.88, 15.854], [1.734, 1.095, 16.529], [1.592, 0.421, 19.737], [8.814, 2.98, 19.541], [3.454, 4.335, 21.637], [3.454, 8.112, 23.024], [5.416, 0.622, 19.829], [1.1, 7.313, 13.816], [6.955, 2.865, 23.025], [6.81, 6.894, 19.269], [8.169, 2.304, 14.527], [3.454, 9.585, 21.638], [5.165, 5.585, 19.803], [3.3, 4.579, 14.723], [3.42, 6.838, 19.371], [8.706, 0.2, 21.924], [-0.042, 9.586, 21.638], [1.705, 5.45, 21.924], [6.954, 4.336, 21.635], [4.951, 8.089, 19.101], [6.923, 0.757, 11.632], [6.559, 3.191, 18.246], [8.328, 9.214, 16.083], [8.707, 6.104, 19.654], [8.705, 1.568, 23.397], [-0.047, 6.861, 21.44], [8.796, 0.345, 19.774], [6.85, 0.896, 14.726], [8.354, 5.039, 14.191], [-0.303, 7.775, 15.847], [6.795, 9.781, 15.392], [3.042, 1.676, 19.416], [0.173, 3.361, 11.824], [-0.394, 8.57, 18.057], [3.35, 8.404, 12.928], [8.571, 4.445, 17.748], [2.069, 4.022, 16.079], [1.601, 4.696, 13.368], [7.158, 0.492, 17.746], [8.612, 9.739, 17.842], [0.014, 2.958, 17.45], [3.906, 1.634, 16.066], [5.204, 9.6, 16.288], [0.201, 5.752, 17.709], [2.231, 8.77, 16.222]]}, "run_times": ["melt and quench of 2 cells with the learned potential PET-MAD, 64 runs (162 atoms): 1,917 to 4,628 s each on 4 vCPUs (AMD EPYC, Intel Xeon).", "r²SCAN relaxation, 128 runs (162 atoms): 103 to 1,247 s each on 16 vCPUs (AMD EPYC, Intel Xeon).", "HSE06 single point, 4 runs (162 atoms): 404 to 486 s each on 16 vCPUs (AMD EPYC)."]}